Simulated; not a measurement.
{"formula": "CrPo2", "space_group": "Pnnm", "property": "magnetic ground state among collinear orders", "method": {"name": "r²SCAN+rVV10", "program": "dft", "known_error": "On metals of V to Ni other than oxides and halides in our tests, it told rightly whether a magnet has a net moment or is an antiferromagnet in 82 of 96, made strong magnets' net moments 14% too large on average, and gave moments to 13 of 22 that have no magnetic order."}, "notes": ["The moments are spins alone, and a site's is that within a sphere whose radius is about 0.4 of its atom's shortest bond.", "The values with spin–orbit coupling rest on a further run, with no atom moved and the spins started along c. All the others leave it out.", "Nearly all the compounds of Po from which the hull is built are copies of like elements' compounds, so a missing competing phase is likelier than usual.", "r²SCAN puts the magnetic metals Cr, Fe and Co too low in energy beside many of their compounds, so one that has been made can seem unstable, most of all where that element is among its competing phases.", "Plain r²SCAN's moments in the antiferromagnetic metals that we tested were about right where the measured ones are large, but 1 to 2 μB too high where those are about 2 μB or less. Plain r²SCAN also gives moments, small or large, to many metals that have no magnetic order.", "r²SCAN's large moments on Cr made several metals' volumes over 5% too large in our tests."], "caution": "Some of these results are doubtful; see the notes after them.", "structure": {"cell": {"a": 5.821, "b": 6.967, "c": 4.27}, "sites": [["Cr", "2a", 0, 0, 0], ["Po", "4g", 0.2189, 0.3635, 0]], "relaxed_in": "r²SCAN+rVV10", "starting_structure": "a guess, made by putting other elements into another crystal's structure, with its cell estimated from like compounds, by learned potentials and a fit to DFT's volumes"}, "values": {"magnetic_order": "antiferromagnetic", "kind_of_order_is_decided_in_this_method": true, "net_moment_μB_per_formula_unit": 0.0, "site_moments_μB": {"Cr": [3.49, -3.49], "Po": [0.21, -0.21, 0.02, -0.02]}, "with_spin_orbit": {"sizes_of_spin_moments_μB": {"Cr": 3.57, "Po": {"from": 0.03, "to": 0.17}}}, "without_it_on_the_same_k_points": {"sizes_of_spin_moments_μB": {"Cr": 3.49, "Po": {"from": 0.02, "to": 0.21}}}, "list_of_orders": [{"order": "the ground state's order (spins opposed in none of the Cr–Cr pairs at 4.25 Å, half at 5.02 Å, all at 5.88 Å and none at 6.94 Å)", "energy_meV_per_magnetic_atom": -4.3}, {"order": "parallel spins", "energy_meV_per_magnetic_atom": 0}, {"order": "spins opposed in none of the Cr–Cr pairs at 4.25 Å, half at 5.02 Å, none at 5.88 Å and all at 6.94 Å", "energy_meV_per_magnetic_atom": 14.0}, {"order": "spins opposed in none of the Cr–Cr pairs at 4.25 Å, half at 5.02 Å, all at 5.88 Å and all at 6.94 Å", "energy_meV_per_magnetic_atom": 34}, {"order": "spins opposed in all of the Cr–Cr pairs at 4.25 Å, half at 5.02 Å, none at 5.88 Å and all at 6.94 Å", "energy_meV_per_magnetic_atom": 78}]}, "ground_state": {"method": "r²SCAN+rVV10", "program": "dft", "energy_above_hull_meV_per_atom": 57}, "notes_on_the_results": {"notes": ["By their coarse meshes of k-points, the list's energies can be several meV off.", "Another structure of this formula, one built by analogy with a form of CrTe₂, in space group P-3m1, lies 49 meV per atom below the crystal.", "Spins are parallel out to 4.27 Å, and opposed in half of the Cr–Cr pairs at 5.02 Å and in all at 5.82 Å. The spins form (100) layers 2.9 Å apart, two up and two down.", "This is the lowest state found from nine collinear starts. The list's distances and energies, per Cr, are from rougher runs with fewer k-points, on the structure relaxed from parallel spins. With the two compared states relaxed and with the full k-points, this state lies 6.0 meV per Cr below parallel spins. The list leaves out further states, from +80 up.", "In its magnetic order, a distortion shifts atoms by up to 0.02 Å, which is averaged out in the structure that is given."]}}